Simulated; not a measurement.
{"material": "amorphous SiO₂/largely crystalline HfO₂ with an oxide layer of 50% Mg and 50% Sr, at 10.9×10¹⁴ cations/cm²", "family": "thinner and thicker dipole layers between amorphous silica and largely crystalline hafnia", "design": {"dopant": "Mg", "codopant": "Sr", "share": 50, "cations": 12}, "added_cations_1e14_per_cm2": {"Mg": 5.44, "Sr": 5.44}, "method": "Learned potentials made this structure. NEP89 quenched the two films, and PET-MAD relaxed them, and then, with every mass set to 25 u, melted the middle of the stack at 5000 K, held it at 3200 K for 4.5 ps, cooled it to 1400 K in 9 ps and then to 100 K, and relaxed it. r²SCAN at 500 eV (PAW, Γ point, dipole correction) then relaxed it for up to 12 steps, towards 0.12 eV/Å. Atoms tagged 0 stayed where the potentials put them, and those tagged 2 moved as one body. The undoped stacks' and crystalline oxides' values were calculated beforehand in the DFT code, with the same PAW files. A threshold shift is the vacuum step of a blank, which is the same stack with a layer of HfO₂, less this stack's. The blank's layer has as many cations as this one. What HSE06 adds to the blank is taken from a blank with eight. No cell was tested for whether bonds still join the silica to the hafnia.", "check_against_measurements": "At this dose the method failed its check. With La, Al and Y, mean shifts from the blank were 0.37 V off, where predicting no shift gives 0.29, though the three came out in the measured order. From the stack with no layer, which wasn't the check's zero, they were 0.20 V off. The measured values were interpolated or scaled from other doses, and the other elements and quantities are unchecked at this one. Measured with Mg alone, in other stacks: −0.2 V (Ritzenthaler et al., ICICDT 2015) and −0.5 V (Sato et al., VLSI Symposium 2008), both at unknown doses. Measured with Sr alone, in other stacks: the most negative of five caps of unknown dose (Kirsch et al., Applied Physics Letters, 2008), whose shifts were 0.25 to 0.6 V in size (Sivasubramani et al., VLSI Symposium 2007).", "limits": "There is no silicon channel, gate metal or fixed charge, and the layer was put at the interface by hand. The potentials have no explicit long-range electrostatics. PET-MAD's energies favour large dipoles more than r²SCAN's do, so it probably exaggerates differences between layers. The slab's free faces can set its gap. The melt's height is fixed by an assumed volume for each oxide, which the added thickness mostly repeats.", "note": "This is one small glass. Its step scatters from glass to glass by 0.6 to 1.2 V, depending on the layer, so only the mean of many is a prediction. A state's shares are as the DFT code divides it among the atoms, and another division would give other shares.", "zero_of_the_shifts": "The blank only adds HfO₂ to HfO₂, which should shift nothing, yet its vacuum step lies 0.41 ± 0.05 V from that of the stack with no layer, for an unknown cause. So the zero of these shifts is unsure by about that much, and those from the blank were mostly more negative than the measured ones.", "threshold_shift_of_all_cells_V": {"mean": -1.234, "standard_error": 0.091, "cells": 128, "mean_from_the_stack_with_no_layer": -0.824}, "r2SCAN": {"vacuum_step_hafnia_less_silica_eV": 1.121, "slab_gap_eV": 2.842, "highest_filled_state_shares": {"Si": 0.0, "O": 0.94, "Hf": 0.04, "Sr": 0.01, "Mg": 0.01}, "lowest_empty_state_shares": {"Si": 0.17, "O": 0.65, "Hf": 0.0, "Sr": 0.03, "Mg": 0.16}, "threshold_shift_V": -2.726, "largest_force_left_eV_per_angstrom": 0.101, "dopants": {"Mg": {"effective_coordination_number": 3.48, "oxygen_bond_angstrom": 1.962, "share_of_its_oxygens_on_Si": 0.76, "share_of_its_oxygens_on_Hf": 0.18}, "Sr": {"effective_coordination_number": 4.61, "oxygen_bond_angstrom": 2.478, "share_of_its_oxygens_on_Si": 0.59, "share_of_its_oxygens_on_Hf": 0.5}}, "Si_O_Si_bridges": 39, "oxygens_on_one_Si": 18, "O_O_bonds": 0}, "structure_from_the_learned_potentials": {"cell_angstrom": [10.5, 10.5, 30.0], "elements": "Si Si Si O Si O Si O O O O Si Si Si Si O O Si O Si Si O O Si O Si O O Si O O Si O Si O Si Si O Si Si Si O O O O O O O O Si O O O O Si O O O O O O O O O O O O O O O O O O Hf Hf O O O O O O O O O Hf O O O O O O O O Hf O O O Hf O Hf O O Hf O Hf Hf Hf O O O Hf O O Hf Hf O O Hf O O Hf Hf O O O Hf Hf O O Hf Hf O Hf O O O O Hf Hf O O Hf O O O Sr Mg Sr Sr Sr Sr Mg O O O Mg Mg O O Mg O O O O Mg Sr O O", "tags": "101111000111011101011101101001101000010001110000010101001001000001010111211112112111222122212111221211221122222222112222112121111211212112121221111111111111111111111111", "positions_angstrom": [[1.06, 5.909, 14.049], [4.583, 10.281, 6.416], [2.907, 7.106, 11.653], [9.042, 0.206, 12.405], [8.586, 0.648, 16.899], [7.966, 3.827, 10.436], [7.96, 3.932, 8.802], [3.571, 0.845, 5.658], [2.392, 4.998, 7.92], [3.892, 1.948, 14.452], [5.793, 6.79, 9.95], [8.379, 5.172, 11.305], [2.43, 1.911, 6.175], [9.57, 9.02, 12.524], [2.491, 10.226, 11.347], [3.15, 0.594, 10.141], [4.439, 0.126, 8.019], [4.607, 0.853, 13.593], [9.932, 1.533, 7.674], [10.111, 3.618, 13.081], [10.069, 1.024, 11.39], [1.843, 6.446, 12.682], [4.771, 2.489, 9.197], [1.224, 6.536, 16.853], [4.72, 4.173, 11.293], [3.667, 1.329, 8.821], [3.029, 6.202, 10.139], [2.744, 3.464, 5.747], [8.448, 7.494, 6.973], [7.266, 5.62, 12.345], [10.15, 6.543, 14.369], [3.612, 7.319, 6.703], [0.89, 4.25, 13.888], [7.721, 10.218, 6.234], [0.664, 5.128, 6.054], [2.115, 6.365, 8.752], [6.062, 6.389, 8.442], [8.856, 3.082, 13.92], [2.249, 4.91, 6.295], [8.604, 1.15, 8.528], [9.87, 1.815, 6.071], [0.96, 0.23, 11.27], [9.868, 8.482, 10.925], [8.679, 6.284, 10.185], [9.361, 3.34, 5.733], [0.924, 1.578, 5.606], [7.606, 2.42, 8.343], [9.434, 7.773, 8.251], [8.337, 8.736, 5.932], [9.813, 7.351, 9.761], [4.711, 6.505, 7.581], [5.37, 10.12, 14.354], [7.852, 10.403, 7.847], [9.158, 1.031, 10.035], [9.651, 4.77, 6.477], [9.295, 4.494, 8.049], [0.689, 6.531, 9.473], [6.132, 10.405, 5.889], [3.072, 6.178, 5.647], [9.73, 4.891, 12.114], [4.128, 8.732, 6.117], [7.008, 7.414, 7.667], [8.808, 6.131, 6.142], [6.715, 4.896, 8.431], [2.352, 7.602, 7.713], [8.984, 9.726, 16.259], [8.712, 0.802, 5.491], [2.041, 6.214, 15.415], [2.51, 1.845, 7.802], [0.327, 9.134, 13.458], [4.348, 7.162, 12.37], [3.496, 0.042, 12.585], [8.636, 1.652, 24.436], [3.202, 6.784, 20.345], [8.405, 10.476, 20.374], [7.108, 6.764, 18.705], [6.011, 8.779, 17.042], [8.606, 3.402, 22.481], [2.522, 8.61, 11.114], [9.776, 1.65, 20.782], [0.952, 8.638, 24.509], [4.489, 8.523, 20.844], [7.226, 5.142, 20.602], [1.946, 1.59, 20.549], [4.761, 5.14, 22.965], [8.64, 8.644, 24.445], [8.604, 10.391, 22.489], [1.707, 3.299, 18.648], [5.881, 3.393, 22.669], [3.391, 1.644, 24.447], [8.609, 6.902, 22.48], [4.45, 1.636, 20.812], [0.636, 6.896, 22.68], [3.028, 3.325, 20.387], [4.416, 3.382, 18.967], [9.741, 5.143, 20.82], [3.392, 8.635, 24.436], [7.35, 6.893, 24.062], [2.034, 8.502, 20.369], [10.016, 5.148, 22.967], [7.597, 1.321, 15.727], [7.296, 8.772, 20.27], [7.345, 3.397, 24.062], [3.357, 6.873, 22.487], [8.387, 6.874, 20.376], [3.192, 10.388, 20.318], [10.016, 8.643, 22.978], [3.351, 10.397, 22.491], [3.352, 3.384, 22.482], [3.39, 5.131, 24.442], [10.017, 1.645, 22.974], [0.95, 1.646, 24.504], [0.947, 5.146, 24.499], [7.348, 10.395, 24.07], [5.743, 8.494, 18.984], [9.668, 3.412, 18.9], [0.629, 3.395, 22.683], [2.101, 10.391, 24.079], [6.201, 8.641, 24.493], [0.63, 10.393, 22.696], [8.29, 3.4, 20.381], [5.748, 5.097, 19.003], [6.195, 5.144, 24.491], [4.517, 6.891, 18.79], [8.637, 5.152, 24.432], [0.45, 4.998, 19.088], [5.732, 1.728, 18.996], [7.203, 1.607, 20.587], [7.001, 3.427, 18.729], [2.1, 6.887, 24.072], [0.534, 8.718, 19.108], [1.939, 5.128, 20.536], [4.76, 1.645, 22.971], [9.842, 10.292, 18.978], [6.198, 1.65, 24.494], [10.0, 1.489, 17.052], [9.784, 8.665, 20.879], [4.768, 8.639, 22.969], [0.466, 1.633, 19.03], [5.876, 10.394, 22.685], [0.028, 5.444, 17.019], [2.1, 3.391, 24.07], [5.882, 6.89, 22.671], [4.502, 5.17, 20.8], [7.571, 0.571, 18.234], [5.992, 8.979, 12.219], [5.6, 2.563, 11.081], [3.644, 3.212, 16.557], [5.119, 6.86, 15.871], [0.738, 10.091, 15.591], [8.612, 7.477, 16.792], [8.312, 6.521, 13.794], [0.784, 8.111, 16.985], [2.028, 6.316, 18.272], [1.814, 10.44, 18.652], [7.779, 1.428, 13.778], [5.939, 0.077, 16.219], [10.489, 2.449, 11.991], [5.423, 4.867, 17.022], [5.513, 5.815, 11.605], [5.915, 1.336, 12.573], [4.787, 10.315, 19.075], [7.305, 6.165, 15.34], [8.188, 8.315, 12.96], [4.01, 4.339, 9.573], [7.817, 3.931, 16.338], [9.888, 6.956, 19.011], [5.162, 1.574, 17.132]]}, "structure_after_r2SCAN": {"cell_angstrom": [10.5, 10.5, 30.0], "elements": "Si Si Si O Si O Si O O O O Si Si Si Si O O Si O Si Si O O Si O Si O O Si O O Si O Si O Si Si O Si Si Si O O O O O O O O Si O O O O Si O O O O O O O O O O O O O O O O O O Hf Hf O O O O O O O O O Hf O O O O O O O O Hf O O O Hf O Hf O O Hf O Hf Hf Hf O O O Hf O O Hf Hf O O Hf O O Hf Hf O O O Hf Hf O O Hf Hf O Hf O O O O Hf Hf O O Hf O O O Sr Mg Sr Sr Sr Sr Mg O O O Mg Mg O O Mg O O O O Mg Sr O O", "tags": "101111000111011101011101101001101000010001110000010101001001000001010111211112112111222122212111221211221122222222112222112121111211212112121221111111111111111111111111", "positions_angstrom": [[1.11, 5.678, 13.925], [4.583, 10.281, 6.416], [2.937, 7.04, 11.618], [9.154, 0.063, 12.37], [8.451, 0.199, 16.527], [7.979, 3.795, 10.414], [7.96, 3.932, 8.802], [3.571, 0.845, 5.658], [2.392, 4.998, 7.92], [4.198, 1.912, 14.07], [5.805, 6.8, 9.951], [8.382, 5.13, 11.277], [2.43, 1.911, 6.175], [9.668, 8.884, 12.467], [2.499, 10.117, 11.278], [3.186, 0.572, 10.135], [4.439, 0.126, 8.019], [4.726, 0.605, 13.399], [9.932, 1.533, 7.674], [10.127, 3.467, 12.929], [10.104, 0.901, 11.312], [1.892, 6.3, 12.597], [4.771, 2.489, 9.197], [1.018, 5.991, 16.679], [4.662, 4.113, 11.312], [3.667, 1.329, 8.821], [3.05, 6.148, 10.1], [2.744, 3.464, 5.747], [8.448, 7.494, 6.973], [7.26, 5.585, 12.291], [10.226, 6.34, 14.258], [3.612, 7.319, 6.703], [0.955, 4.035, 13.688], [7.721, 10.218, 6.234], [0.664, 5.128, 6.054], [2.115, 6.365, 8.752], [6.062, 6.389, 8.442], [8.878, 2.878, 13.724], [2.249, 4.91, 6.295], [8.604, 1.15, 8.528], [9.87, 1.815, 6.071], [0.975, 0.11, 11.096], [9.919, 8.44, 10.844], [8.678, 6.246, 10.154], [9.361, 3.34, 5.733], [0.924, 1.578, 5.606], [7.606, 2.42, 8.343], [9.434, 7.773, 8.251], [8.337, 8.736, 5.932], [9.821, 7.294, 9.734], [4.711, 6.505, 7.581], [5.417, 9.837, 14.132], [7.852, 10.403, 7.847], [9.109, 0.924, 10.02], [9.651, 4.77, 6.477], [9.295, 4.494, 8.049], [0.681, 6.46, 9.436], [6.132, 10.405, 5.889], [3.072, 6.178, 5.647], [9.736, 4.801, 12.048], [4.128, 8.732, 6.117], [7.008, 7.414, 7.667], [8.808, 6.131, 6.142], [6.715, 4.896, 8.431], [2.352, 7.602, 7.713], [8.743, 9.337, 15.71], [8.712, 0.802, 5.491], [2.034, 5.856, 15.33], [2.51, 1.845, 7.802], [0.499, 8.95, 13.288], [4.368, 7.089, 12.336], [3.464, -0.116, 12.531], [8.412, 0.915, 24.149], [2.973, 6.081, 20.071], [8.207, 9.75, 20.097], [6.856, 6.059, 18.455], [5.825, 8.134, 16.792], [8.382, 2.666, 22.195], [2.542, 8.505, 10.988], [9.564, 0.92, 20.486], [0.727, 7.901, 24.223], [4.3, 7.781, 20.551], [6.999, 4.408, 20.327], [1.747, 0.876, 20.276], [4.536, 4.403, 22.679], [8.415, 7.907, 24.159], [8.379, 9.654, 22.203], [1.495, 2.604, 18.407], [5.656, 2.657, 22.383], [3.166, 0.908, 24.161], [8.385, 6.165, 22.193], [4.246, 0.949, 20.504], [0.412, 6.16, 22.394], [2.837, 2.623, 20.104], [4.204, 2.71, 18.647], [9.512, 4.414, 20.536], [3.168, 7.898, 24.149], [7.126, 6.156, 23.775], [1.837, 7.831, 20.2], [9.792, 4.411, 22.68], [7.54, 1.11, 15.497], [7.095, 8.075, 19.923], [7.12, 2.661, 23.775], [3.133, 6.137, 22.201], [8.148, 6.132, 20.111], [2.981, 9.683, 20.048], [9.792, 7.906, 22.692], [3.126, 9.66, 22.204], [3.127, 2.648, 22.195], [3.166, 4.394, 24.155], [9.792, 0.909, 22.687], [0.725, 0.909, 24.217], [0.722, 4.409, 24.213], [7.123, 9.658, 23.783], [5.478, 7.773, 18.733], [9.446, 2.722, 18.608], [0.404, 2.659, 22.397], [1.877, 9.655, 23.792], [5.976, 7.904, 24.207], [0.405, 9.656, 22.409], [8.069, 2.667, 20.091], [5.544, 4.396, 18.742], [5.971, 4.408, 24.204], [4.27, 6.163, 18.484], [8.412, 4.415, 24.146], [0.242, 4.293, 18.84], [5.497, 1.042, 18.674], [6.995, 0.853, 20.237], [6.783, 2.724, 18.45], [1.875, 6.151, 23.786], [0.337, 7.969, 18.93], [1.72, 4.413, 20.267], [4.535, 0.908, 22.685], [9.603, 9.529, 18.651], [5.973, 0.914, 24.208], [9.943, 0.851, 16.804], [9.561, 7.931, 20.602], [4.544, 7.902, 22.682], [0.279, 0.92, 18.785], [5.651, 9.658, 22.398], [0.004, 4.732, 16.739], [1.876, 2.655, 23.784], [5.658, 6.153, 22.384], [4.273, 4.452, 20.511], [7.366, -0.059, 17.775], [6.165, 8.779, 12.0], [5.439, 2.441, 11.154], [3.55, 2.673, 16.257], [5.033, 6.222, 15.578], [0.664, 9.511, 15.577], [8.285, 7.259, 16.766], [8.376, 6.377, 13.772], [0.421, 7.503, 16.797], [1.722, 5.885, 18.174], [1.595, 9.699, 18.394], [7.812, 1.196, 13.598], [5.916, -0.52, 16.042], [10.541, 2.358, 11.796], [5.337, 4.233, 16.72], [5.507, 5.728, 11.578], [6.005, 0.98, 12.298], [4.572, 9.605, 18.808], [7.33, 5.809, 15.217], [8.308, 8.141, 12.868], [3.94, 4.282, 9.611], [7.846, 3.577, 16.194], [9.613, 6.22, 18.732], [4.84, 0.84, 16.841]]}, "run_times": ["melt and quench of 2 cells with the learned potential PET-MAD, 64 runs (168 atoms): 3,238 to 5,884 s each on 4 vCPUs (AMD EPYC, Intel Xeon).", "r²SCAN relaxation, 128 runs (168 atoms): 125 to 979 s each on 16 vCPUs (AMD EPYC, Intel Xeon).", "HSE06 single point, 4 runs (168 atoms): 448 to 914 s each on 16 vCPUs (AMD EPYC, Intel Xeon)."]}